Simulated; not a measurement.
{"formula": "Cs2Rb2BeSb2", "space_group": "R-3m", "property": "electric field gradients and quadrupole couplings", "method": {"name": "r²SCAN+rVV10", "program": "dft", "known_error": "In our tests on 74 crystals, 83 quadrupole couplings of various elements lay typically 10% from the measured ones, and within 25% four times in five, though small ones can be far off."}, "notes": ["The gradients are for atoms at rest. Vzz is the tensor's principal value of largest size. A coupling is the size of eQVzz/h, for the isotope's tabulated quadrupole moment Q (Stone, IAEA, INDC(NDS)-0833, 2021).", "Spin–orbit coupling is left out, which can move the gradients at and beside Sb. In our tests it moved some heavy elements' by next to nothing, and Bi's in Bi₂Se₃ by over half.", "The remaining notes are on the crystal's structure and ground state.", "The gap in r²SCAN+rVV10 is typically 20 to 30% too narrow, by our tests."], "values": {"sites": {"Cs": {"Vzz_1e21_V_per_m2": 6.97, "asymmetry": 0.0, "isotope": "133Cs", "quadrupole_coupling_size_MHz": 0.578, "highest_NQR_line_MHz": 0.124}, "Rb": {"Vzz_1e21_V_per_m2": 0.35, "asymmetry": 0.0, "isotope": "87Rb", "quadrupole_coupling_size_MHz": 1.14, "highest_NQR_line_MHz": 0.571}, "Be": {"Vzz_1e21_V_per_m2": -1.05, "asymmetry": 0.0, "isotope": "9Be", "quadrupole_coupling_size_MHz": 1.35, "highest_NQR_line_MHz": 0.674}, "Sb": {"Vzz_1e21_V_per_m2": -3.12, "asymmetry": 0.0, "Vzz_axis": "along c (towards a neighbouring Be)", "isotope": "121Sb", "quadrupole_coupling_size_MHz": 41.0, "highest_NQR_line_MHz": 12.3}}}, "structure": {"cell": {"a": 6.311, "c": 28.237}, "sites": [["Cs", "6c", 0, 0, 0.3653], ["Rb", "6c", 0, 0, 0.2087], ["Be", "3a", 0, 0, 0], ["Sb", "6c", 0, 0, 0.0804]], "relaxed_in": "r²SCAN+rVV10", "starting_structure": "a calculated one from the Open Quantum Materials Database"}, "ground_state": {"method": "r²SCAN+rVV10", "program": "dft", "energy_above_hull_meV_per_atom": 6, "magnetic_order": "none"}, "notes_on_the_results": {"notes": ["By Löwdin's projections, Sb's p orbital along the axis of Vzz holds 1.32 electrons, and the two across it 1.40 each on average. These counts move charge from anions to cations, so they compare only between sites with like neighbours, and to about 0.03 electron. In our tests an imbalance of under 0.2 electron followed the gradient poorly."]}, "run_times": {"this_property": ["r²SCAN+rVV10 single point with electric field gradients (7 atoms, 196 k-points): 23 s on 4 vCPUs (Intel Xeon).", "r²SCAN+rVV10 single point (7 atoms, 196 k-points): 33 s on 4 vCPUs (Intel Xeon).", "Together these used 3.7 vCPU-minutes."]}}